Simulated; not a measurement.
{"formula": "Cs3InS3", "space_group": "C2/m", "property": "refractive index and optical absorption", "method": {"name": "r²SCAN+rVV10 by independent particles, moved to HSE06's gap, without excitons, local fields, phonons or spin–orbit coupling", "program": "dft", "known_error": "In our tests on 54 crystals with direct gaps over 1.2 eV, it missed the refractive index measured below the gap by 3% on average, while Abbe numbers were about a quarter too high, and absorption near the edge was often only half the measured."}, "notes": ["The onsets share the error of HSE06's gap. In our tests on 150 semiconductors to which it gave 1 to 4 eV, HSE06 missed the measured gap by 0.3 eV on average, and was up to about 1 eV too narrow in ionic ones.", "The remaining notes are on the crystal's structure and ground state.", "The gap in r²SCAN+rVV10 is typically 20 to 30% too narrow, by our tests."], "caution": "The crystal's structure or ground state is in some doubt; see the notes after the results.", "values": {"refractive_index_at_long_wavelengths": 1.95, "electronic_permittivity": 3.79, "refractive_index_at_589_nm": 2.02, "refractive_index_at_589_nm_by_polarisation": {"at 35° from c": 1.97, "along b": 2.03, "at 48° from a": 2.06}, "birefringence_at_long_wavelengths": 0.074, "birefringence_at_589_nm": 0.09, "abbe_number": 18, "onset_of_direct_absorption_at_1_per_μm_eV": 3.68, "onset_above_band_gap_eV": 0.19, "onset_of_direct_absorption_at_10_per_μm_eV": 4.21, "direct_absorption_at_589_nm_per_μm": 0, "efficiency_of_an_ideal_solar_cell_0.5_μm_thick_by_direct_absorption_percent": 0.6}, "structure": {"cell": {"a": 9.286, "b": 13.685, "c": 8.323, "beta": 103.55}, "sites": [["Cs", "4g", 0, 0.1741, 0], ["Cs", "4h", 0, 0.2572, 0.5], ["Cs", "4i", 0.3847, 0, 0.1492], ["In", "4i", 0.1688, 0, 0.6523], ["S", "4i", 0.1036, 0, 0.3396], ["S", "8j", 0.2063, 0.3538, 0.2201]], "relaxed_in": "r²SCAN+rVV10", "starting_structure": "a calculated one, made by putting other elements into a structure from the Materials Project or the Crystallography Open Database and relaxing it with the learned potential PET-OMat"}, "ground_state": {"method": "r²SCAN+rVV10", "program": "dft", "energy_above_hull_meV_per_atom": 0, "magnetic_order": "none"}, "notes_on_the_results": {"notes": ["Every transition is moved up by 0.63 eV, which makes the least direct gap 3.49 eV, as in HSE06. That is also its band gap.", "The transition across r²SCAN+rVV10's least direct gap, at Γ, is forbidden or nearly so: its Kane energy 2|p|²/m is under 0.01 eV. The first transition at that point whose mean Kane energy is 1 eV or more lies 0.15 eV higher.", "Some polarisation reaches 1 per μm at 3.64 eV, and at 3.81 eV all of them do, a spread of 0.17 eV. The first polarisation lies at 35° from a and the last at 26° from c, 86° apart.", "Up to 10 eV, the mean ε₂, smoothed by 0.1 eV, has a peak of 5.6 at 6.6 eV.", "The remaining notes are on the crystal's structure and ground state.", "Learned potentials relaxed some other structures of this formula and put them higher, and DFT didn't calculate them, so one may still be lower."]}, "run_times": {"this_property": ["HSE06 single point with band energies (14 atoms, 3×3×3 k-mesh, bands at 5 k-points): 23 s on 32 vCPUs (Intel Xeon).", "r²SCAN+rVV10 single point with independent-particle optics (14 atoms, 36 k-points, 18-point k-mesh for the optics, 145 bands, k·p interpolation between the k-points): 94 s on 4 vCPUs (Intel Xeon).", "r²SCAN+rVV10 single point with independent-particle optics (14 atoms, 36 k-points, 1 k-point for the optics, 35 empty bands): 62 s on 4 vCPUs (Intel Xeon).", "Together these used 23 vCPU-minutes."]}}